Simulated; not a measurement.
{"formula": "NaEuGdH6", "space_group": "P3", "property": "magnetic ground state among collinear orders", "method": {"name": "r²SCAN", "program": "dft", "known_error": "On compounds whose moments are Eu's in our tests, it told rightly whether a magnet has a net moment or is an antiferromagnet in 40 of 65, gave a net moment to 25 of the 51 antiferromagnets, and gave moments to all 6 that have no magnetic order. Its competing phases and elements may have used any of our builds. Put on one zero, their energies agreed within 0.13 meV per atom in nine of ten, but about one magnetic run in fifty ended in another state."}, "notes": ["The moments are spins alone, and a site's is that within a sphere whose radius is about 0.4 of its atom's shortest bond.", "r²SCAN can make the volume of a compound of divalent Eu 5% too small.", "r²SCAN puts europium's filled 4f states too high, so the real gap may be much wider than r²SCAN's."], "caution": "Some of these results are doubtful; see the notes after them.", "structure": {"cell": {"a": 5.945, "c": 3.599}, "sites": [["Na", "1a", 0, 0, 0], ["Eu", "1b", "1/3", "2/3", 0.167], ["Gd", "1c", "2/3", "1/3", 0.6551], ["H", "3d", 0.0663, 0.687, 0.6645], ["H", "3d", 0.4183, 0.1042, 0.1548]], "relaxed_in": "r²SCAN", "starting_structure": "a calculated one, made by putting other elements into a structure from the Materials Project or the Crystallography Open Database and relaxing it with the learned potential PET-OMat"}, "values": {"magnetic_order": "ferromagnetic", "kind_of_order_is_decided_in_this_method": false, "net_moment_μB_per_formula_unit": 14.0, "magnetisation_T": 1.48, "site_moments_μB": {"Eu": 6.59, "Gd": 6.88}, "list_of_orders": [{"order": "parallel spins", "energy_meV_per_magnetic_atom": 0}, {"order": "spins opposed in none of the Eu–Eu pairs at 3.60 Å, all of the Gd–Gd pairs at 3.60 Å and half of the Eu–Gd pairs at 3.86 Å", "energy_meV_per_magnetic_atom": 0.7}, {"order": "Eu opposed to Gd (spins opposed in none of the Eu–Eu pairs at 3.60 Å, none of the Gd–Gd pairs at 3.60 Å and all of the Eu–Gd pairs at 3.86 Å)", "energy_meV_per_magnetic_atom": 2.2}, {"order": "spins opposed in all of the Eu–Eu pairs at 3.60 Å, all of the Gd–Gd pairs at 3.60 Å and none of the Eu–Gd pairs at 3.86 Å", "energy_meV_per_magnetic_atom": 2.8}]}, "ground_state": {"method": "r²SCAN", "program": "dft", "energy_above_hull_meV_per_atom": 0}, "notes_on_the_results": {"notes": ["By their coarse meshes of k-points, the list's energies can be several meV off.", "The magnetic order is undecided, since the lowest states are too close to rank with confidence. One of them has a net moment of 7.0 μB per formula unit, and the values are for another.", "This is the lowest state found from nine collinear starts. The list's distances and energies, per Eu or Gd atom, are from rougher runs with fewer k-points, on the structure relaxed from parallel spins. With the full k-points, and relaxed only where that promised a gain, the best other state lies 0.8 meV per Eu or Gd atom higher. The gap depends on the order: in r²SCAN and on the same k-points, another state, with a net moment of 7.0 μB per formula unit, has a gap that is 0.06 eV wider. The list leaves out further states, from +3.0 up."]}}